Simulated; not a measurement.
{"formula": "LaPd9Au3", "space_group": "C2/m", "property": "plasma frequency and Fermi velocity", "method": {"name": "r²SCAN", "program": "The DFT code and BoltzTraP2 26.3.1", "known_error": "In our tests on 28 metals, its plasma frequencies missed the measured ones by 13% in the median and were mostly too high, most of all in the magnets Fe and FeSn, at 1.7 and 2.6 times the measured."}, "notes": ["BoltzTraP2 interpolated the bands from 5990 irreducible k-points. The sums over the Fermi surface are at 300 K, without spin–orbit coupling. The plasma frequency is Drude's, unscreened. All electrons are taken to have one mean free path λ, which isn't calculated. Correlations that make electrons heavier are left out."], "structure": {"cell": {"a": 5.379, "b": 12.98, "c": 6.972, "beta": 112.22}, "sites": [["La", "2a", 0, 0, 0], ["Pd", "2d", 0, 0.5, 0.5], ["Pd", "8j", 0.1049, 0.3916, 0.2199], ["Pd", "8j", 0.1772, 0.1747, 0.3525], ["Au", "2c", 0, 0, 0.5], ["Au", "4e", 0.25, 0.25, 0]], "relaxed_in": "r²SCAN", "starting_structure": "a calculated one from the Alexandria database"}, "values": {"plasma_frequency_eV": 3.16, "rms_fermi_velocity_1e5_m_per_s": 2.82, "resistivity_times_mean_free_path_1e-16_ohm_m2": 16.6, "lowest_plasma_frequency_eV": 2.83, "highest_plasma_frequency_eV": 3.67, "resistivity_times_mean_free_path_along_best_axis_1e-16_ohm_m2": 13.4, "resistivity_times_mean_free_path_along_worst_axis_1e-16_ohm_m2": 19.6}, "ground_state": {"method": "r²SCAN", "program": "dft", "energy_above_hull_meV_per_atom": 52, "magnetic_order": "none"}, "notes_on_the_results": {"notes": ["The plasma frequency is 3.67 eV at 13° from a, 2.89 along b and 2.83 at 13° from the normal to the ab plane, with a root mean square of 3.16. On their own k-mesh, these sums have 0.83 states per eV and atom at the Fermi level.", "The resistivity times λ is 13.4 × 10⁻¹⁶ Ω m² at 16° from [10−1], 18.1 along b and 19.6 along [101], with a harmonic mean of 16.6."]}, "run_times": {"this_property": ["r²SCAN single point with band energies, 18 runs (13 atoms, 240 k-points): from 32 s (bands at 320 k-points) to 99 s (bands at 748 k-points) on 16 vCPUs (Intel Xeon), summing to 19 min.", "BoltzTraP2, band interpolation and Boltzmann transport, 4 runs (13 atoms, 10 bands): from 6 s (114 irreducible k-points) to 28 s (1,958 irreducible k-points) on 4 vCPUs (AMD EPYC), summing to 50 s.", "BoltzTraP2, band interpolation and Boltzmann transport (13 atoms, 10 bands, 5,990 irreducible k-points): 93 s on 32 vCPUs (Intel Xeon).", "Together these used 6.0 vCPU-hours."]}}